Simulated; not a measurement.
{"formula": "La2AlSi", "space_group": "P2_1/m", "property": "electric field gradients and quadrupole couplings", "method": {"name": "r²SCAN", "program": "dft", "known_error": "These runs use the DFT code's usual PAW data, as the ground state did."}, "notes": ["The gradients are for atoms at rest. Vzz is the tensor's principal value of largest size. A coupling is the size of eQVzz/h, for the isotope's tabulated quadrupole moment Q (Stone, IAEA, INDC(NDS)-0833, 2021). A site's number counts its element's sites in the structure's order.", "The gradients are those of the magnetic state, whose order, uneven filling of the orbitals or slight distortion can give a site a gradient or an asymmetry that the structure's symmetry forbids. Where it makes a site's atoms differ, the largest is given. An NQR line leaves out the hyperfine field of that order, which would split it.", "The remaining notes are on the crystal's structure and ground state.", "r²SCAN can give a metal moments that are too large, or that the real one lacks, and can choose the wrong order."], "caution": "Some of these results are doubtful; see the notes after them.", "values": {"sites": {"La1": {"Vzz_1e21_V_per_m2": -2.51, "asymmetry": 0.93, "isotope": "139La", "quadrupole_coupling_size_MHz": 12.5, "highest_NQR_line_MHz": 2.43}, "La2": {"Vzz_1e21_V_per_m2": -2.94, "asymmetry": 0.78, "isotope": "139La", "quadrupole_coupling_size_MHz": 14.6, "highest_NQR_line_MHz": 2.93}, "Al": {"Vzz_1e21_V_per_m2": 1.58, "asymmetry": 0.81, "Vzz_axis": "along b", "isotope": "27Al", "quadrupole_coupling_size_MHz": 5.58, "highest_NQR_line_MHz": 1.52}, "Si": {"Vzz_1e21_V_per_m2": -0.97, "asymmetry": 0.62}}}, "structure": {"cell": {"a": 6.234, "b": 4.164, "c": 9.024, "beta": 108.07}, "sites": [["La", "2e", 0.2076, 0.25, 0.4256], ["La", "2e", 0.7178, 0.25, 0.9317], ["Al", "2e", 0.6532, 0.25, 0.2806], ["Si", "2e", 0.1507, 0.25, 0.7852]], "relaxed_in": "r²SCAN", "starting_structure": "a calculated one from the Alexandria database"}, "ground_state": {"method": "r²SCAN", "program": "dft", "energy_above_hull_meV_per_atom": 0, "magnetic_order": "antiferromagnetic"}, "notes_on_the_results": {"notes": ["At La1, La2 and Si, a coarser mesh of k-points may change the gradient by up to a quarter, or by 0.04 × 10²¹ V/m² where it is small.", "Where the asymmetry is near 1, Vzz's sign and axis say little."]}, "run_times": {"this_property": ["r²SCAN single point with electric field gradients (16 atoms, 432 k-points, spin-polarised): 6.0 min on 16 vCPUs (Intel Xeon).", "r²SCAN single point with electric field gradients on a coarser k-mesh as a check (16 atoms, 192 k-points, spin-polarised): 2.9 min on 16 vCPUs (Intel Xeon).", "Together these used 2.4 vCPU-hours."]}}